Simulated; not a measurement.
{"formula": "LiNb3O8", "space_group": "P2_1/c", "property": "Seebeck coefficient against doping and temperature", "of": {"carriers": "holes"}, "method": {"name": "Boltzmann equation at a constant relaxation time, on r²SCAN's bands with spin–orbit coupling", "program": "The DFT code and BoltzTraP2 26.3.1", "known_error": "In our only tests with gaps over 1 eV in r²SCAN, on three oxides and TiCoSb, whose gaps reach 2.2 eV, it fell short of all 14 measured coefficients, typically by a third. Our checks add no k-points between the lines that a note describes, so a value can occasionally be off by several times what they show, above all where many bands cross near an edge, as in a supercell."}, "notes": ["Each mass is that of one parabolic band with as many holes and the same conductivity or Seebeck coefficient.", "The values without an axis are for grains of all orientations side by side. In so low a symmetry the axes are the conductivity's principal ones, which are found anew at each doping and temperature.", "While one sign of carrier conducts, the coefficient depends on how the relaxation time changes with energy, and not on its length. The second set of values has scattering in proportion to the density of states, which in doped crystals missed measurements by more, nearly always falling short, and sometimes had the wrong sign.", "Doping only moves the Fermi level in the static crystal's bands, which is crude at 10²¹ per cm³. Phonon drag and polarons are left out, and whether the crystal can be so doped or so heated isn't calculated.", "The remaining notes are on the crystal's structure and ground state.", "In a wide-gap oxide of Ti, V, Nb, Ta, Mo or W, the gap in r²SCAN is typically 0 to 15% below the measured edge of absorption, by our tests."], "caution": "Some of these results are doubtful; see the notes after them.", "structure": {"cell": {"a": 7.492, "b": 5.025, "c": 15.329, "beta": 107.31}, "sites": [["Li", "4e", 0.2393, 0.2425, 0.0793], ["Nb", "4e", 0.0189, 0.7416, 0.1649], ["Nb", "4e", 0.2516, 0.7452, 0.4258], ["Nb", "4e", 0.4912, 0.2333, 0.3314], ["O", "4e", 0.0003, 0.0625, 0.0986], ["O", "4e", 0.0851, 0.584, 0.7837], ["O", "4e", 0.1479, 0.0667, 0.451], ["O", "4e", 0.2364, 0.5973, 0.155], ["O", "4e", 0.279, 0.0813, 0.8451], ["O", "4e", 0.3527, 0.6031, 0.5395], ["O", "4e", 0.4143, 0.0678, 0.2177], ["O", "4e", 0.4613, 0.578, 0.8994]], "relaxed_in": "r²SCAN", "starting_structure": "a measured one from the Crystallography Open Database"}, "values": {"net_doping_per_cm3": [1e+18, 1e+19, 1e+20, 1e+21], "seebeck_coefficient_microvolt_per_K": {"300 K": [698, 500, 305, 125], "600 K": [782, 584, 386, 192], "900 K": [830, 632, 434, 238]}, "seebeck_coefficient_with_scattering_by_density_of_states_microvolt_per_K": {"300 K": [616, 418, 223, 50], "600 K": [721, 522, 325, 133], "900 K": [778, 580, 382, 187]}, "seebeck_coefficient_by_axis_microvolt_per_K": {"best conducting": {"300 K": [684, 486, 290, null], "600 K": [null, null, null, null], "900 K": [null, null, null, null]}, "second": {"300 K": [702, 504, 308, 123], "600 K": [779, 580, 382, 186], "900 K": [824, 626, 427, 231]}, "third": {"300 K": [746, 548, 352, 166], "600 K": [816, 618, 419, 222], "900 K": [860, 662, 464, 267]}}, "conductivity_over_relaxation_time_1e18_per_ohm_m_s": {"300 K": [0.0055, 0.055, 0.53, 3.9], "600 K": [0.0026, 0.026, 0.26, 2.2], "900 K": [null, null, null, null]}, "conductivity_over_relaxation_time_by_axis_1e18_per_ohm_m_s": {"best conducting": {"300 K": [0.0082, 0.082, 0.78, null], "600 K": [null, null, null, null], "900 K": [null, null, null, null]}, "second": {"300 K": [0.0064, 0.063, 0.61, 4.7], "600 K": [0.003, 0.03, 0.29, 2.5], "900 K": [0.0018, 0.018, 0.18, 1.7]}, "third": {"300 K": [0.002, 0.02, 0.2, 1.8], "600 K": [0.0013, 0.013, 0.13, 1.2], "900 K": [0.00097, 0.0097, 0.097, 0.92]}}, "fermi_level_below_the_valence_band_top_eV": {"300 K": [-0.15, -0.09, -0.03, 0.04], "600 K": [-0.38, -0.26, -0.14, -0.01], "900 K": [-0.62, -0.44, -0.26, -0.08]}, "conductivity_mass_in_electron_masses": {"300 K": [5.1, 5.1, 5.3, 7.2], "600 K": [11, 11, 11, 13], "900 K": [null, null, null, null]}, "seebeck_mass_in_electron_masses": {"300 K": [4.9, 4.9, 4.9, 4.7], "600 K": [4.7, 4.7, 4.7, 4.5], "900 K": [4.5, 4.5, 4.5, 4.4]}, "highest_power_factor_over_relaxation_time_1e10_W_per_m_K2_s": {"300 K": 7.1, "600 K": 8.1, "900 K": null}, "doping_at_that_power_factor_per_cm3": {"300 K": 5e+20, "600 K": 1e+21, "900 K": null}, "seebeck_coefficient_at_that_power_factor_microvolt_per_K": {"300 K": 182, "600 K": 192, "900 K": null}, "gap_of_these_bands_eV": 3.6}, "ground_state": {"method": "r²SCAN", "program": "dft", "energy_above_hull_meV_per_atom": 0, "magnetic_order": "none"}, "notes_on_the_results": {"notes": ["The holes are so heavy that they may hop rather than move in bands, which the calculation assumes.", "The bands have a gap of 3.60 eV, against a gap of 3.60 eV without spin–orbit coupling.", "The sums count the calculated bands' states within 1.2 eV of the band edges, with BoltzTraP2's limit on the Fermi function's argument (fd._FD_XMAX) set to 60. For the second set, our script finds the mean squared velocity at each energy in bins of 0.005 meV, on up to eight randomly shifted k-meshes.", "BoltzTraP2 interpolated the bands from 435 k-points that symmetry leaves distinct, and misses further points near the edges by about 2 meV. The crystal's lattice planes lie up to 14.6 Å apart, so each k-point near a band edge was put on a line of 16 across the zone, at right angles to those planes. As a check, the sums were repeated with lines of half as many, and with a Fourier series that is smoother from one line to the next, each time with other random shifts. That changes the given tables of Seebeck coefficients and conductivities by 5% or less, with a coefficient's size taken as at least 86 μV/K and at most 500. Any that it changes by over 5%, or doesn't give, is null, as is an axis's coefficient wherever its conductivity is. So is any mass or power factor that rests on one, or itself changes by over 10%, or whose best doping isn't settled.", "The highest power factor is sought among the dopings of 10¹⁷ to 10²¹ per cm³ that give the coefficient the carriers' own sign, and leave the Fermi level within 0.5 eV of the gap. At 600 K it is still rising at one of those limits."]}, "run_times": {"this_property": ["r²SCAN+SOC single point with band energies, 2 runs (48 atoms, 18 k-points): 53 s (bands at 28 k-points) and 90 s (bands at 75 k-points) on 16 vCPUs (AMD EPYC).", "r²SCAN+SOC single point with band energies, 4 runs (48 atoms, 18 k-points): from 2.5 min (bands at 94 k-points) to 10 min (bands at 93 k-points) on 16 vCPUs (Intel Xeon), summing to 21 min.", "BoltzTraP2, band interpolation and Boltzmann transport, 3 runs (48 atoms, 47 bands): from 28 s (223 irreducible k-points) to 54 s (435 irreducible k-points) on 4 vCPUs (AMD EPYC), summing to 2.2 min.", "Together these used 6.3 vCPU-hours."]}}